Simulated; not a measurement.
{"material": "amorphous SiO₂/largely crystalline HfO₂ with an oxide layer of 75% Sc and 25% Ga", "family": "dipole layers between amorphous silica and largely crystalline hafnia", "design": {"dopant": "Ga", "codopant": "Sc", "share": 75}, "added_cations_1e14_per_cm2": {"Ga": 1.81, "Sc": 5.44}, "method": "Learned potentials made this structure. NEP89 quenched the two films, and PET-MAD relaxed them, and then, with every mass set to 25 u, melted the middle of the stack at 5000 K, held it at 3200 K for 4.5 ps, cooled it to 1400 K in 9 ps and then to 100 K, and relaxed it. r²SCAN at 500 eV (PAW, Γ point, dipole correction) then relaxed it for up to 12 steps, towards 0.12 eV/Å. Atoms tagged 0 stayed where the potentials put them, and those tagged 2 moved as one body. The undoped stacks' and crystalline oxides' values were calculated beforehand in the DFT code, with the same PAW files. A threshold shift is the vacuum step of a blank, which is the same stack with a layer of HfO₂, less this stack's.", "check_against_measurements": "This method missed its check: for six elements, differences between mean shifts were 0.32 V off, where 0.25 was allowed and predicting no change gives 0.44. That supports a large change's direction, and not its size. The other quantities are unchecked. No measured shift was compared for Ga. Measured with Sc alone, in other stacks: −0.05 V for a whole film of its oxide, with fixed charge taken out (Adachi et al., ECS Transactions 11(4), 157, 2007).", "limits": "There is no silicon channel, gate metal or fixed charge, and the layer was put at the interface by hand. The potentials have no explicit long-range electrostatics. PET-MAD's energies favour large dipoles more than r²SCAN's do, so it probably exaggerates differences between layers. The slab's free faces can set its gap. The melt's height is fixed by an assumed volume for each oxide, which the added thickness mostly repeats.", "note": "This is one small glass. Its step scatters from glass to glass by 0.6 to 1.2 V, depending on the layer, so only the mean of many is a prediction. A state's shares are as the DFT code divides it among the atoms, and another division would give other shares.", "zero_of_the_shifts": "The blank only adds HfO₂ to HfO₂, which should shift nothing, yet its vacuum step lies 0.26 ± 0.05 V from that of the stack with no layer, for an unknown cause. So the zero of these shifts is unsure by about that much, and those from the blank were mostly more negative than the measured ones. This layer's mean shift is negative from the blank and positive from the stack with no layer, so the calculation doesn't show which way it moves a threshold.", "threshold_shift_of_all_cells_V": {"mean": -0.206, "standard_error": 0.065, "cells": 125, "mean_from_the_stack_with_no_layer": 0.062}, "r2SCAN": {"vacuum_step_hafnia_less_silica_eV": -1.344, "slab_gap_eV": 4.118, "highest_filled_state_shares": {"O": 0.94, "Si": 0.03, "Hf": 0.01, "Sc": 0.01, "Ga": 0.0}, "lowest_empty_state_shares": {"O": 0.39, "Si": 0.0, "Hf": 0.61, "Sc": 0.0, "Ga": 0.0}, "threshold_shift_V": -0.044, "largest_force_left_eV_per_angstrom": 0.101, "dopants": {"Ga": {"effective_coordination_number": 4.3, "oxygen_bond_angstrom": 1.904, "share_of_its_oxygens_on_Si": 0.33, "share_of_its_oxygens_on_Hf": 0.56}, "Sc": {"effective_coordination_number": 4.67, "oxygen_bond_angstrom": 2.049, "share_of_its_oxygens_on_Si": 0.42, "share_of_its_oxygens_on_Hf": 0.62}}, "Si_O_Si_bridges": 40, "oxygens_on_one_Si": 16, "O_O_bonds": 0}, "structure_from_the_learned_potentials": {"cell_angstrom": [10.5, 10.5, 29.0], "elements": "O O O Si O O Si Si O O O O O O Si O O Si Si O O O Si O O Si Si Si Si O O O Si Si O O O O O O O O O Si O Si O O O O O O Si Si Si O Si O Si O Si O O Si O Si Si O O O O O O O Hf O O O Hf O O O Hf O O O O Hf Hf Hf O Hf Hf Hf O Hf Hf O Hf O Hf Hf O O O Hf Hf O O O O O Hf O O O Hf O O O Hf Hf O Hf O Hf Hf O O O O O O O O O Hf O O O O O O O Sc O Sc Ga O O Sc O O O Sc O Ga Sc Sc O O O O O", "tags": "00101011101100111000011000001111010101111000110011001100011111110000110021212221121112122211212111211121221221111212221222212111111222112222121211111111111111111111", "positions_angstrom": [[1.993, 1.491, 9.04], [4.124, 2.274, 7.643], [3.884, 1.845, 14.963], [9.264, 4.665, 6.118], [8.899, 0.4, 14.611], [5.684, 2.677, 5.611], [4.811, 8.926, 9.386], [4.715, 3.689, 11.099], [7.84, 1.062, 10.273], [8.797, 4.752, 7.673], [7.327, 8.959, 12.828], [0.683, 5.595, 9.544], [2.145, 7.383, 8.103], [10.11, 0.345, 8.795], [5.836, 6.094, 9.857], [10.184, 8.481, 12.67], [3.599, 2.954, 10.086], [0.971, 0.713, 8.032], [4.201, 2.12, 6.037], [4.209, 0.537, 5.675], [8.827, 8.846, 6.128], [6.224, 3.108, 10.865], [8.631, 10.41, 9.424], [0.707, 1.694, 6.749], [6.186, 9.282, 6.107], [2.077, 8.446, 6.87], [9.853, 7.606, 6.438], [4.667, 9.713, 6.496], [6.709, 1.598, 11.334], [9.677, 10.059, 18.005], [6.706, 6.824, 11.024], [6.643, 4.972, 8.967], [0.854, 7.152, 9.067], [9.871, 8.093, 11.152], [7.365, 2.613, 7.742], [5.07, 7.313, 9.013], [4.688, 10.034, 8.084], [3.487, 9.348, 10.207], [4.19, 3.336, 12.597], [0.776, 8.172, 10.299], [4.992, 7.954, 12.617], [10.065, 7.369, 8.064], [2.804, 2.816, 5.464], [7.881, 3.848, 8.66], [1.973, 3.222, 14.128], [7.806, 3.273, 16.632], [1.689, 9.894, 7.475], [1.978, 3.761, 7.741], [9.317, 6.56, 10.977], [8.889, 9.162, 10.411], [3.549, 8.567, 6.195], [7.71, 10.076, 8.131], [3.236, 2.366, 13.518], [9.98, 5.099, 10.57], [2.926, 2.761, 8.61], [8.186, 3.61, 5.445], [1.425, 3.113, 6.356], [6.068, 9.19, 10.404], [8.416, 1.872, 14.048], [9.827, 2.606, 13.879], [6.358, 8.268, 11.732], [6.468, 3.473, 17.506], [5.265, 0.89, 11.43], [5.059, 8.093, 14.222], [9.304, 6.249, 5.702], [7.235, 2.443, 6.12], [7.643, 9.903, 6.521], [7.726, 0.898, 5.829], [8.902, 3.951, 9.964], [0.153, 4.46, 11.864], [0.268, 4.088, 5.785], [0.856, 7.983, 5.886], [8.253, 4.827, 23.502], [1.149, 4.776, 16.376], [1.709, 3.074, 23.126], [1.155, 7.776, 16.595], [8.25, 1.327, 23.498], [0.237, 10.075, 21.741], [9.624, 8.324, 22.028], [1.748, 8.697, 19.282], [4.078, 9.884, 17.429], [0.235, 3.076, 21.739], [5.504, 8.286, 17.862], [9.048, 8.182, 15.326], [9.126, 4.754, 19.706], [2.96, 10.082, 21.543], [4.302, 8.41, 19.82], [1.709, 10.075, 23.128], [1.71, 6.573, 23.122], [6.96, 6.574, 23.13], [0.883, 3.337, 18.774], [2.759, 2.858, 19.482], [4.375, 8.327, 22.025], [0.131, 8.17, 18.223], [3.004, 8.327, 23.494], [8.108, 10.078, 19.437], [7.782, 6.445, 19.402], [6.886, 9.327, 16.829], [6.956, 3.074, 23.127], [9.163, 5.792, 14.259], [7.59, 2.99, 19.521], [2.399, 6.468, 15.814], [0.56, 1.326, 23.554], [9.351, 8.274, 19.942], [3.004, 4.824, 23.493], [9.623, 1.325, 22.027], [0.041, 1.429, 18.17], [5.812, 8.328, 23.555], [5.485, 3.074, 21.737], [6.466, 6.414, 17.606], [9.392, 1.349, 19.943], [1.273, 6.344, 14.152], [3.221, 10.107, 19.323], [2.962, 6.576, 21.539], [9.116, 6.721, 17.806], [5.488, 6.576, 21.74], [4.371, 1.324, 22.027], [0.562, 4.828, 23.552], [3.763, 7.62, 14.986], [8.211, 10.075, 21.544], [6.958, 10.075, 23.127], [9.621, 4.825, 22.027], [8.254, 8.325, 23.5], [4.889, 4.864, 17.894], [0.562, 8.322, 23.553], [10.361, 4.898, 17.951], [7.516, 9.376, 14.865], [6.873, 1.144, 19.432], [1.767, 0.996, 19.043], [0.989, 6.246, 18.844], [6.539, 4.794, 19.656], [8.21, 6.575, 21.544], [0.238, 6.574, 21.733], [5.811, 4.825, 23.552], [4.094, 1.352, 19.968], [3.908, 6.792, 17.795], [4.374, 4.825, 22.023], [5.809, 1.324, 23.553], [2.956, 3.07, 21.54], [3.002, 1.326, 23.503], [3.743, 4.812, 19.692], [8.207, 3.078, 21.543], [6.868, 8.379, 19.365], [5.49, 10.076, 21.734], [8.032, 6.475, 15.853], [6.431, 7.437, 14.879], [2.793, 6.847, 19.484], [10.196, 7.338, 14.064], [8.761, 2.534, 17.768], [3.729, 3.043, 17.805], [2.571, 3.276, 16.146], [3.826, 4.894, 16.106], [7.44, 1.719, 12.782], [7.521, 2.545, 15.243], [0.693, 0.965, 14.606], [0.82, 1.86, 16.372], [3.78, 10.478, 15.578], [3.415, 0.637, 10.923], [0.22, 4.488, 13.772], [4.684, 5.229, 10.663], [8.674, 4.624, 16.522], [2.056, 10.256, 15.101], [5.244, 9.703, 14.654], [2.572, 1.17, 12.644]]}, "structure_after_r2SCAN": {"cell_angstrom": [10.5, 10.5, 29.0], "elements": "O O O Si O O Si Si O O O O O O Si O O Si Si O O O Si O O Si Si Si Si O O O Si Si O O O O O O O O O Si O Si O O O O O O Si Si Si O Si O Si O Si O O Si O Si Si O O O O O O O Hf O O O Hf O O O Hf O O O O Hf Hf Hf O Hf Hf Hf O Hf Hf O Hf O Hf Hf O O O Hf Hf O O O O O Hf O O O Hf O O O Hf Hf O Hf O Hf Hf O O O O O O O O O Hf O O O O O O O Sc O Sc Ga O O Sc O O O Sc O Ga Sc Sc O O O O O", "tags": "00101011101100111000011000001111010101111000110011001100011111110000110021212221121112122211212111211121221221111212221222212111111222112222121211111111111111111111", "positions_angstrom": [[1.993, 1.491, 9.04], [4.124, 2.274, 7.643], [3.581, 1.651, 14.747], [9.264, 4.665, 6.118], [8.751, 0.22, 14.419], [5.684, 2.677, 5.611], [4.819, 8.856, 9.335], [4.664, 3.667, 11.084], [7.814, 1.102, 10.135], [8.797, 4.752, 7.673], [7.229, 8.822, 12.815], [0.669, 5.596, 9.52], [2.145, 7.383, 8.103], [10.11, 0.345, 8.795], [5.822, 6.037, 9.816], [10.189, 8.521, 12.738], [3.552, 3.015, 10.054], [0.971, 0.713, 8.032], [4.201, 2.12, 6.037], [4.209, 0.537, 5.675], [8.827, 8.846, 6.128], [6.183, 3.098, 10.89], [8.639, 10.398, 9.412], [0.707, 1.694, 6.749], [6.186, 9.282, 6.107], [2.077, 8.446, 6.87], [9.853, 7.606, 6.438], [4.667, 9.713, 6.496], [6.577, 1.513, 11.116], [9.265, 9.834, 17.525], [6.727, 6.748, 10.97], [6.604, 4.919, 8.923], [0.854, 7.152, 9.067], [9.89, 8.102, 11.209], [7.365, 2.613, 7.742], [5.096, 7.256, 8.942], [4.688, 10.034, 8.084], [3.454, 9.174, 10.117], [4.078, 3.244, 12.544], [0.769, 8.168, 10.311], [4.88, 7.852, 12.436], [10.065, 7.369, 8.064], [2.804, 2.816, 5.464], [7.881, 3.848, 8.66], [1.702, 3.008, 13.835], [7.387, 3.035, 16.225], [1.689, 9.894, 7.475], [1.978, 3.761, 7.741], [9.356, 6.561, 11.031], [8.912, 9.199, 10.464], [3.549, 8.567, 6.195], [7.71, 10.076, 8.131], [3.032, 2.232, 13.295], [9.974, 5.095, 10.546], [2.926, 2.761, 8.61], [8.186, 3.61, 5.445], [1.425, 3.113, 6.356], [6.077, 9.12, 10.354], [8.189, 1.638, 13.794], [9.521, 2.479, 13.611], [6.314, 8.17, 11.665], [6.06, 3.236, 17.088], [5.118, 0.861, 11.007], [4.825, 8.018, 14.031], [9.304, 6.249, 5.702], [7.235, 2.443, 6.12], [7.643, 9.903, 6.521], [7.726, 0.898, 5.829], [8.858, 3.976, 9.964], [0.145, 4.31, 11.738], [0.268, 4.088, 5.785], [0.856, 7.983, 5.886], [7.741, 4.547, 23.046], [0.73, 4.54, 15.895], [1.197, 2.794, 22.67], [0.639, 7.499, 15.924], [7.739, 1.048, 23.042], [-0.275, 9.795, 21.285], [9.112, 8.044, 21.572], [1.255, 8.436, 18.65], [3.685, 9.637, 17.084], [-0.277, 2.796, 21.283], [5.05, 8.018, 17.566], [8.71, 8.097, 15.321], [8.71, 4.49, 19.272], [2.448, 9.802, 21.087], [3.783, 8.13, 19.384], [1.198, 9.795, 22.673], [1.198, 6.294, 22.666], [6.448, 6.295, 22.674], [0.495, 3.101, 18.275], [2.316, 2.588, 19.061], [3.864, 8.047, 21.569], [-0.398, 7.923, 17.632], [2.492, 8.047, 23.039], [7.574, 9.768, 18.85], [7.324, 6.155, 18.991], [6.609, 9.282, 16.879], [6.444, 2.794, 22.671], [9.107, 5.858, 14.064], [7.162, 2.678, 19.088], [2.198, 6.206, 15.443], [0.049, 1.046, 23.099], [8.889, 8.01, 19.413], [2.492, 4.544, 23.037], [9.111, 1.045, 21.571], [-0.393, 1.169, 17.736], [5.3, 8.049, 23.099], [4.974, 2.794, 21.281], [5.998, 6.182, 17.277], [8.899, 1.098, 19.47], [1.237, 6.114, 13.747], [2.709, 9.842, 18.9], [2.45, 6.297, 21.083], [8.652, 6.399, 17.374], [4.976, 6.297, 21.284], [3.859, 1.044, 21.571], [0.051, 4.548, 23.096], [3.521, 7.516, 14.767], [7.699, 9.795, 21.088], [6.447, 9.795, 22.671], [9.11, 4.546, 21.572], [7.742, 8.045, 23.044], [4.49, 4.6, 17.556], [0.051, 8.042, 23.097], [9.902, 4.609, 17.472], [7.282, 9.311, 14.814], [6.398, 0.888, 18.988], [1.278, 0.748, 18.691], [0.53, 6.013, 18.263], [6.089, 4.5, 19.251], [7.698, 6.295, 21.088], [-0.274, 6.294, 21.277], [5.299, 4.545, 23.096], [3.621, 1.067, 19.525], [3.436, 6.521, 17.4], [3.863, 4.545, 21.567], [5.298, 1.044, 23.097], [2.445, 2.791, 21.084], [2.49, 1.047, 23.047], [3.292, 4.559, 19.303], [7.696, 2.799, 21.087], [6.348, 8.043, 19.107], [4.978, 9.796, 21.278], [7.742, 6.286, 15.449], [6.141, 7.387, 14.79], [2.267, 6.588, 19.041], [10.254, 7.347, 14.157], [8.39, 2.352, 17.34], [3.359, 2.788, 17.44], [2.133, 3.007, 15.847], [3.477, 4.616, 15.724], [7.2, 1.324, 12.587], [7.126, 2.182, 14.913], [0.446, 0.725, 14.162], [0.511, 1.57, 15.981], [3.458, 10.308, 15.29], [3.268, 0.503, 10.674], [0.023, 4.381, 13.636], [4.68, 5.218, 10.677], [8.244, 4.363, 15.985], [1.78, 10.014, 14.709], [5.019, 9.611, 14.479], [2.42, 1.052, 12.37]]}, "run_times": ["melt and quench of 2 cells with the learned potential PET-MAD, 64 runs (164 atoms): 4,152 to 5,146 s each on 4 vCPUs (AMD EPYC).", "r²SCAN relaxation, 127 runs (164 atoms): 97 to 1,127 s each on 16 vCPUs (AMD EPYC, Intel Xeon).", "HSE06 single point, 4 runs (164 atoms): 407 to 981 s each on 16 vCPUs (AMD EPYC, Intel Xeon)."]}